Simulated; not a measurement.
{"formula": "LiH", "space_group": "Fm-3m", "property": "relaxed structure and ground state", "method": {"name": "vdW-DF2", "program": "VASP 6.6.1", "in_general": "The crystal is relaxed with density functional theory in VASP, a plane-wave PAW code, using vdW-DF2, a nonlocal van der Waals functional, with spin. DFT starts from a learned potential's guess (PET-MAD or PET-OMat) where that lies near the starting structure, and from the starting structure too where the guess goes far. A few collinear magnetic orders are tried wherever a moment survives, and the relaxation keeps the starting symmetry unless such an order lowers it. All this is at 0 K, for perfectly ordered crystals, without zero-point energy, spin–orbit coupling or a Hubbard U. VASP gives the energies, forces and stresses, and our own optimiser moves the atoms and the cell, with the stress corrected for the finite cutoff."}, "structure": {"cell": {"a": 4.033}, "sites": [["Li", "4a", 0, 0, 0], ["H", "4b", 0.5, 0.5, 0.5]], "relaxed_in": "vdW-DF2", "starting_structure": "a measured one, of the deuterated compound, from the Crystallography Open Database", "before_relaxation": {"space_group": "Fm-3m", "cell": {"a": 4.074}, "sites": [["Li", "4a", 0, 0, 0], ["H", "4b", 0.5, 0.5, 0.5]]}}, "values": {"volume_Å3_per_atom": 8.2, "density_g_per_cm3": 0.81, "formation_energy_eV_per_atom": -0.561, "band_gap_eV": 3.75, "least_direct_gap_eV": 3.75, "magnetic_order": "none"}, "measured": ["Measured at an unlisted temperature: a = 4.074 Å (Wu et al., Acta Crystallographica B, 2007; COD 2102764). That crystal had deuterium in place of hydrogen. The relaxed volume is 3.0% smaller."], "notes_on_the_results": {"notes": ["Relaxed LiH: space group Fm-3m, 2 atoms in the primitive cell, 8.20 Å³ per atom, 0.81 g/cm³", "Neighbours: Li has 6 H at 2.02 Å [LiH₆ octahedron]. H has 6 Li at 2.02 Å. The shortest Li–Li distance is 2.85 Å.", "Formation energy: −0.561 eV per atom, from bcc Li (space group Im-3m) and H₂ molecules.", "Magnetism: no moments survive from a start with parallel spins.", "Band gap (vdW-DF2): 3.75 eV, direct, at X."]}, "run_times": {"this_calculation": ["VASP, vdW-DF2 single point, 2 runs (2 atoms): 9 s (11×11×11 k-mesh) and 11 s (7×7×7 k-mesh, spin-polarised, light settings) on 16 vCPUs (AMD EPYC).", "The learned potential PET-OMat, finite-difference Hessian to precondition DFT's relaxation (2 atoms): 9 s on 4 vCPUs (AMD EPYC).", "VASP, vdW-DF2 relaxation (2 atoms, 7×7×7 k-mesh, 4 steps): 16 s on 16 vCPUs (AMD EPYC).", "VASP, vdW-DF2 single point with band energies (2 atoms, 8×8×8 k-mesh, bands at 145 k-points): 13 s on 16 vCPUs (AMD EPYC).", "Together these used 14 vCPU-minutes."]}}